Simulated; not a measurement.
{"material": "amorphous Al₂Hf₂O₇ on GaAs", "family": "amorphous insulators on silicon, germanium and other cubic channels", "design": {"channel": "GaAs", "host": "Hf", "guest": "Al", "share": 0.5, "nitrogen": 0}, "what": "one cell of amorphous Al₂Hf₂O₇", "formula": "Al20Hf20O70", "method": "Quenched from the melt with the learned potential PET-MAD, which also gave the vibrations, and relaxed with its cell in r²SCAN (our DFT code). The gap with vibrations is from one snapshot, so its difference from the gap at rest is noisy. A gap is at Γ. It passes over one filled level for every 20 anions, and up to as many empty ones that are spread over fewer than ten atoms. The optical permittivity is from r²SCAN in VASP.", "check_against_measurements": {"summary": "This method failed its check, against internal photoemission from one group on 12 channels and photoemission from seven groups on silicon. Between channels, a change in the insulator's conduction edge over the channel's valence edge was 0.68 eV off (root mean square), where 0.5 was allowed and predicting no change gives 0.70. A change of insulator was 0.69 eV off for electrons, against 0.64, and 0.87 for holes, against 0.92. Without silica, both were about twice as far off as predicting no change. Against internal photoemission, the conduction edges of insulators other than silica lay 0.5 eV too low on silicon, on average, and 0.5 eV too high on germanium. Barriers for holes were 0.7 eV too high on average, and Al₂O₃'s and HfO₂'s on silicon 0.9 to 2.3 eV too high. Nine of the alloy channels weren't compared, SiGe among them. The channel's gap, which the barrier for electrons subtracts, is unchecked, as are the density, the permittivity and the bonds.", "properties": {}}, "caveats": ["By our own rule, a cell is partly crystallised if its cations' strongest Bragg peak is over half a perfect crystal's. Glassy ones have 0.15 to 0.4 of it, and some lie between.", "The hybrid's gaps of these glasses can miss those of real films by about 2 eV either way. Silica's is 9.9 eV against a measured 8.9 (Afanas'ev and Stesmans, 2000)."], "quench_ps": 14.7, "partly_crystallised": false, "density_g_cm3": 6.527, "optical_permittivity_zz": 3.569, "gap_ev": {"r2scan": 4.743, "hse06": 5.82, "dielectric_dependent_pbe0": 6.867, "dielectric_dependent_pbe0_with_vibrations": 6.683}, "cations": {"Al": {"anions_around": 4.35, "median_bond_angstrom": 1.793}, "Hf": {"anions_around": 6.65, "median_bond_angstrom": 2.139}}, "largest_force_left_ev_angstrom": 0.046, "structure_from_learned_potential": {"lattice_angstrom": [[10.991, 0.0, 0.0], [0.0, 10.991, 0.0], [0.0, 0.0, 10.991]], "sites_fractional": [["Al", 0.1361, 0.9908, 0.7273], ["O", 0.4941, 0.3355, 0.2952], ["O", 0.287, 0.9696, 0.6879], ["Hf", 0.5353, 0.3613, 0.4867], ["O", 0.6627, 0.0729, 0.968], ["Hf", 0.7334, 0.8661, 0.3512], ["O", 0.0309, 0.0569, 0.626], ["O", 0.261, 0.7887, 0.5281], ["Hf", 0.2431, 0.7274, 0.7659], ["O", 0.7484, 0.6722, 0.0808], ["O", 0.2175, 0.6919, 0.1315], ["O", 0.0999, 0.6624, 0.3728], ["O", 0.3886, 0.2278, 0.4789], ["Hf", 0.0026, 0.499, 0.6686], ["O", 0.0491, 0.3471, 0.5708], ["Al", 0.6204, 0.0168, 0.1049], ["O", 0.8687, 0.2229, 0.3586], ["Hf", 0.5531, 0.3719, 0.8555], ["O", 0.4819, 0.7143, 0.1517], ["O", 0.4468, 0.0133, 0.5164], ["Hf", 0.1312, 0.5354, 0.2377], ["O", 0.6469, 0.2325, 0.763], ["O", 0.6827, 0.4658, 0.7671], ["Hf", 0.7399, 0.6136, 0.8694], ["O", 0.3769, 0.6299, 0.6753], ["Al", 0.7872, 0.1655, 0.475], ["O", 0.8058, 0.001, 0.4655], ["Al", 0.6136, 0.0861, 0.8218], ["O", 0.0165, 0.7512, 0.9664], ["Hf", 0.381, 0.118, 0.6559], ["O", 0.087, 0.8376, 0.7449], ["O", 0.8911, 0.8759, 0.263], ["Hf", 0.2215, 0.4156, 0.9409], ["Al", 0.1097, 0.7314, 0.5166], ["Hf", 0.2012, 0.2926, 0.4859], ["O", 0.2362, 0.2444, 0.9874], ["Al", 0.0212, 0.5892, 0.9452], ["Al", 0.3639, 0.4681, 0.6855], ["O", 0.9347, 0.6255, 0.7974], ["O", 0.4359, 0.7764, 0.3799], ["O", 0.4621, 0.9736, 0.1031], ["O", 0.8892, 0.5742, 0.5546], ["Al", 0.9454, 0.2816, 0.2408], ["O", 0.208, 0.3705, 0.3049], ["O", 0.9745, 0.4451, 0.2756], ["Hf", 0.6352, 0.3124, 0.1396], ["Al", 0.3584, 0.8966, 0.4587], ["O", 0.0933, 0.4883, 0.0571], ["O", 0.6462, 0.4936, 0.1878], ["O", 0.9678, 0.6778, 0.1851], ["Al", 0.701, 0.8472, 0.6688], ["Al", 0.93, 0.9546, 0.5589], ["O", 0.1539, 0.1374, 0.4073], ["Al", 0.3473, 0.3457, 0.222], ["O", 0.6244, 0.194, 0.4574], ["O", 0.3736, 0.4401, 0.8433], ["Al", 0.7536, 0.33, 0.6836], ["O", 0.0493, 0.1785, 0.1633], ["O", 0.4852, 0.2836, 0.0298], ["O", 0.537, 0.5517, 0.4753], ["O", 0.3056, 0.4545, 0.5341], ["Hf", 0.864, 0.8322, 0.0752], ["Hf", 0.8318, 0.5486, 0.2048], ["O", 0.955, 0.2283, 0.9303], ["O", 0.48, 0.3575, 0.6652], ["O", 0.8024, 0.7977, 0.8963], ["O", 0.6177, 0.1446, 0.2072], ["O", 0.102, 0.0913, 0.843], ["Hf", 0.1814, 0.0693, 0.2482], ["Al", 0.8574, 0.3484, 0.9673], ["O", 0.3426, 0.1797, 0.2083], ["O", 0.9875, 0.9647, 0.0295], ["O", 0.2273, 0.2119, 0.6558], ["O", 0.1743, 0.5991, 0.8696], ["O", 0.7055, 0.8919, 0.1466], ["Hf", 0.7172, 0.6069, 0.5276], ["O", 0.2777, 0.8246, 0.9128], ["Al", 0.0199, 0.7926, 0.3065], ["Al", 0.4575, 0.8673, 0.2365], ["O", 0.8625, 0.8713, 0.6791], ["Al", 0.9384, 0.7926, 0.803], ["O", 0.127, 0.8923, 0.2348], ["Al", 0.3534, 0.6197, 0.1629], ["O", 0.8891, 0.3734, 0.765], ["O", 0.6969, 0.3385, 0.9677], ["O", 0.6175, 0.967, 0.7214], ["O", 0.2142, 0.0286, 0.0564], ["Hf", 0.1581, 0.8471, 0.0451], ["O", 0.8307, 0.3349, 0.1381], ["O", 0.6825, 0.7957, 0.5133], ["Hf", 0.3728, 0.6289, 0.4739], ["O", 0.5741, 0.9506, 0.3189], ["O", 0.5776, 0.5631, 0.9492], ["O", 0.445, 0.1244, 0.8355], ["O", 0.3413, 0.9718, 0.3136], ["Hf", 0.3736, 0.1282, 0.0128], ["O", 0.6899, 0.6883, 0.7062], ["O", 0.317, 0.5744, 0.3116], ["Al", 0.0564, 0.1172, 0.0008], ["O", 0.1294, 0.6267, 0.632], ["O", 0.8758, 0.5116, 0.9823], ["Al", 0.5997, 0.6191, 0.0965], ["O", 0.7053, 0.4058, 0.5415], ["O", 0.7631, 0.6569, 0.3436], ["O", 0.1137, 0.384, 0.7966], ["Hf", 0.0151, 0.2262, 0.7315], ["O", 0.0102, 0.8457, 0.4706], ["O", 0.3331, 0.4671, 0.1099], ["Hf", 0.4861, 0.1191, 0.3506], ["O", 0.8419, 0.2035, 0.6228]]}, "structure_after_r2scan": {"lattice_angstrom": [[11.283, 0.012, -0.006], [0.012, 10.79, 0.013], [-0.006, 0.013, 10.928]], "sites_fractional": [["Al", 0.1373, 0.9956, 0.7243], ["O", 0.4933, 0.3374, 0.2985], ["O", 0.2844, 0.9529, 0.6969], ["Hf", 0.5388, 0.3597, 0.4895], ["O", 0.6688, 0.0754, 0.9667], ["Hf", 0.7333, 0.8666, 0.3492], ["O", 0.0311, 0.0603, 0.624], ["O", 0.2571, 0.7865, 0.5147], ["Hf", 0.2409, 0.7367, 0.7647], ["O", 0.7448, 0.6729, 0.0757], ["O", 0.2175, 0.6904, 0.1379], ["O", 0.0935, 0.6595, 0.3666], ["O", 0.3969, 0.2258, 0.4862], ["Hf", 0.003, 0.4995, 0.6685], ["O", 0.0549, 0.3401, 0.5774], ["Al", 0.6217, 0.0171, 0.102], ["O", 0.8704, 0.2216, 0.3622], ["Hf", 0.5535, 0.3854, 0.8536], ["O", 0.479, 0.7112, 0.147], ["O", 0.4393, 0.0016, 0.5113], ["Hf", 0.1319, 0.5283, 0.2391], ["O", 0.6412, 0.2374, 0.7617], ["O", 0.6878, 0.473, 0.7626], ["Hf", 0.7446, 0.618, 0.8713], ["O", 0.3725, 0.6373, 0.6741], ["Al", 0.7843, 0.1664, 0.4765], ["O", 0.8058, 0.0004, 0.4684], ["Al", 0.6124, 0.0892, 0.8229], ["O", 0.017, 0.7523, 0.9669], ["Hf", 0.3856, 0.098, 0.6595], ["O", 0.0842, 0.8412, 0.7461], ["O", 0.8888, 0.8835, 0.2657], ["Hf", 0.2202, 0.4177, 0.9392], ["Al", 0.1109, 0.7291, 0.5099], ["Hf", 0.2079, 0.2855, 0.4979], ["O", 0.2376, 0.2433, 0.9841], ["Al", 0.0227, 0.5888, 0.9441], ["Al", 0.3632, 0.4736, 0.6881], ["O", 0.9346, 0.6259, 0.7974], ["O", 0.4344, 0.7713, 0.3721], ["O", 0.468, 0.9745, 0.0972], ["O", 0.8847, 0.568, 0.5575], ["Al", 0.941, 0.2795, 0.2401], ["O", 0.2068, 0.364, 0.3111], ["O", 0.9734, 0.4443, 0.2698], ["Hf", 0.635, 0.3128, 0.1333], ["Al", 0.3519, 0.8918, 0.4429], ["O", 0.0955, 0.4893, 0.0577], ["O", 0.6472, 0.4942, 0.1865], ["O", 0.9584, 0.6856, 0.1817], ["Al", 0.7046, 0.8545, 0.6654], ["Al", 0.931, 0.956, 0.5579], ["O", 0.1721, 0.126, 0.4153], ["Al", 0.3474, 0.3508, 0.2325], ["O", 0.625, 0.1886, 0.4562], ["O", 0.3706, 0.4433, 0.8453], ["Al", 0.7522, 0.3321, 0.6866], ["O", 0.0507, 0.1812, 0.1661], ["O", 0.4907, 0.2847, 0.021], ["O", 0.5389, 0.5535, 0.4778], ["O", 0.3026, 0.4536, 0.5393], ["Hf", 0.866, 0.836, 0.0766], ["Hf", 0.8311, 0.5491, 0.2005], ["O", 0.9505, 0.2246, 0.9342], ["O", 0.4858, 0.3758, 0.6671], ["O", 0.8082, 0.8031, 0.8969], ["O", 0.6156, 0.1452, 0.2062], ["O", 0.0987, 0.0918, 0.8438], ["Hf", 0.1839, 0.0727, 0.2478], ["Al", 0.8552, 0.349, 0.9637], ["O", 0.3455, 0.1837, 0.2076], ["O", 0.9901, 0.9668, 0.0332], ["O", 0.2408, 0.1985, 0.6614], ["O", 0.1701, 0.5999, 0.8648], ["O", 0.7078, 0.8928, 0.1467], ["Hf", 0.7165, 0.6061, 0.5323], ["O", 0.2745, 0.8205, 0.9191], ["Al", 0.014, 0.7962, 0.3059], ["Al", 0.4603, 0.8655, 0.2293], ["O", 0.8625, 0.876, 0.6796], ["Al", 0.94, 0.7963, 0.8032], ["O", 0.1228, 0.8953, 0.2381], ["Al", 0.3517, 0.6182, 0.1653], ["O", 0.885, 0.3737, 0.7713], ["O", 0.6984, 0.3473, 0.9634], ["O", 0.6155, 0.9724, 0.7164], ["O", 0.2162, 0.0277, 0.0579], ["Hf", 0.1552, 0.8454, 0.0487], ["O", 0.826, 0.3304, 0.1379], ["O", 0.6833, 0.7968, 0.5129], ["Hf", 0.3766, 0.6273, 0.474], ["O", 0.5731, 0.9468, 0.3167], ["O", 0.5784, 0.5675, 0.9446], ["O", 0.4471, 0.1138, 0.8379], ["O", 0.3429, 0.968, 0.299], ["Hf", 0.3737, 0.1302, 0.0133], ["O", 0.6949, 0.6953, 0.7086], ["O", 0.3185, 0.5643, 0.3138], ["Al", 0.0568, 0.1182, 0.0026], ["O", 0.1261, 0.6269, 0.6293], ["O", 0.8804, 0.5132, 0.9873], ["Al", 0.5994, 0.6203, 0.0941], ["O", 0.7059, 0.4016, 0.5398], ["O", 0.7632, 0.6577, 0.3432], ["O", 0.1058, 0.3799, 0.8025], ["Hf", 0.0044, 0.2244, 0.7375], ["O", 0.0091, 0.8442, 0.4711], ["O", 0.3307, 0.4636, 0.1103], ["Hf", 0.4874, 0.118, 0.35], ["O", 0.8378, 0.2025, 0.6267]]}, "run_times": ["r²SCAN and HSE06 on the channel's crystal in our DFT code (8 atoms): 46 s on 16 vCPUs (Intel Xeon).", "melt, quench and vibrations of the glass with PET-MAD, 6 runs (110 atoms): 1,183 to 3,055 s each on 4 vCPUs (AMD EPYC, Intel Xeon).", "r²SCAN relaxation of the glass in our DFT code, 6 runs (110 atoms): 103 to 421 s each on 16 vCPUs (AMD EPYC, Intel Xeon).", "levels of the glass in our DFT code, once with HSE06 and twice with dielectric-dependent PBE0, 6 runs (110 atoms): 289 to 497 s each on 16 vCPUs (AMD EPYC).", "melt and quench of the insulator on the channel with PET-MAD, 10 runs (243 atoms): 482 to 1,352 s each on 16 vCPUs (AMD EPYC, Intel Xeon).", "r²SCAN relaxation of the stack in our DFT code, 10 runs (243 atoms): 328 to 723 s each on 16 vCPUs (AMD EPYC, Intel Xeon)."]}